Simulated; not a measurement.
{"formula": "Bi2FeCrO6", "space_group": "R3", "property": "lattice thermal conductivity", "of": {"temperature_K": 300}, "method": {"name": "the phonons' Boltzmann equation with three-phonon, four-phonon and isotope scattering but none by spins, and wave-like tunnelling between branches, on forces from r²SCAN+U", "program": "The DFT code, phono3py 4.13 and FourPhonon 1.3, with our own scripts for the force constants", "known_error": "In our test of r²SCAN near 300 K on 7 crystals with such strongly damped phonons, it was typically a factor of 1.4 from the measured value, and mostly too low. None of those was a metal or a magnet, or held hydrogen."}, "notes": ["The crystal is taken as perfectly ordered, and any mixing of its elements on one kind of site, as in a solid solution, would usually lower the conductivity, and greatly if their masses differ widely.", "The conductivity is a mean over directions, for the perfect lattice as it is at 0 K, whether or not that survives to this temperature.", "The force constants were fitted to the forces in 142 randomly displaced supercells, with Born charges found by perturbation theory with PBEsol+U, on the crystal as relaxed in that, with a U of 2.8 eV on Cr and 3.5 eV on Fe.", "The forces are those of the ferrimagnetic state that was calculated, at 0 K. Heat that the spins carry is left out, and so is their scattering of phonons. That scattering would lower the lattice's part, above all where the spins are disordered. In our test at 300 K, MnF₂, MnO and MnTe, and NiO and Fe₂O₃ with a U, came out at 0.7 to 1.4 times their measured conductivities, but Cr₂O₃ at 3.4 times.", "The strongest bonds set the cubic forces' share, which says little of a loosely held atom.", "The carriers' medians are weighted by the heat that each mode carries, and that of the free path needn't be the product of the other two. These medians follow whichever modes still carry the heat, so more scattering can raise them.", "Branches are counted from the lowest at each wavevector.", "The phonons' mesh has 729 wavevectors, and a listed mode's share of the heat is that of all its equivalent wavevectors together. The modes nearest Γ also stand for the longer waves that the mesh misses, so their shares, and those of the lowest frequencies, depend on the mesh.", "Tunnelling between branches is in the conductivity, and is left out of the shares of the heat and of the medians.", "An element's sites are numbered in the order in which the structure lists them.", "The heat capacity and the diffusivity too are the vibrations' alone.", "Wavevectors q are in the reciprocal axes of the conventional cell.", "The vibrations are calculated without spin–orbit coupling, which can shift them with such heavy atoms.", "The remaining notes are on the crystal's structure and ground state.", "In our tests on oxides, the gap in r²SCAN with a U missed measured ones by 0.5 eV on average, and was about as often too wide as too narrow.", "r²SCAN+U can choose the wrong magnetic order, or give one to a crystal that really has none."], "caution": "Some of these results are doubtful; see the notes after them.", "structure": {"cell": {"a": 5.555, "c": 13.759}, "sites": [["Bi", "3a", 0, 0, 0], ["Bi", "3a", 0, 0, 0.4966], ["Fe", "3a", 0, 0, 0.223], ["Cr", "3a", 0, 0, 0.7167], ["O", "9b", 0.1052, 0.3488, 0.787], ["O", "9b", 0.1108, 0.7569, 0.2891]], "relaxed_in": "r²SCAN+U (U = 2.5 eV on Fe and 1 eV on Cr)", "starting_structure": "a calculated one from the Materials Project"}, "values": {"conductivity_W_per_m_K": 3.6, "conductivity_by_axis_W_per_m_K": {"a": 3.6, "b": 3.6, "c": 3.5}, "isotopically_pure_conductivity_W_per_m_K": 3.6, "conductivity_in_100_nm_grains_W_per_m_K": 2.4, "conductivity_by_axis_within_one_100_nm_grain_W_per_m_K": {"a": 2.5, "b": 2.5, "c": 2.2}, "frequency_below_which_heat_is_carried_in_100_nm_grains_cm-1": {"50%": 55, "90%": 213}, "percent_of_heat_by_the_lowest_three_branches_in_100_nm_grains": 74, "lattice_thermal_diffusivity_mm2_per_s": 1.3, "isochoric_heat_capacity_MJ_per_m3_K": 2.75, "heat_carriers": {"median_free_path_nm": 53, "median_speed_km_per_s": 2.5, "median_lifetime_ps": 18, "percent_of_heat_capacity_that_carries_half_the_heat": 0.3}, "frequency_below_which_heat_is_carried_cm-1": {"50%": 43, "90%": 154}, "percent_of_heat_by_frequency_cm-1": {"0 to 25": 10, "25 to 50": 45, "50 to 75": 26, "75 to 100": 6, "100 to 125": 2, "125 to 150": 0, "150 to 175": 1, "175 to 200": 2, "200 to 225": 1, "225 to 250": 1, "over 250": 4}, "percent_of_heat_by_branch": {"1": 18, "2": 27, "3": 38, "4": 1, "5": 3, "6": 2, "7 to 30": 10}, "modes_that_carry_the_most_heat": [{"branch": 3, "at": "q = (1/9, 0, 0)", "equivalent_wavevectors": 6, "frequency_cm-1": 41, "speed_km_per_s": 5.1, "lifetime_ps": 29, "percent_of_heat": 11.6}, {"branch": 3, "at": "q = (0, 0, 1/3)", "equivalent_wavevectors": 2, "frequency_cm-1": 38, "speed_km_per_s": 4.5, "lifetime_ps": 60, "percent_of_heat": 7.5}, {"branch": 3, "at": "q = (1/9, 0, 1/3)", "equivalent_wavevectors": 6, "frequency_cm-1": 56, "speed_km_per_s": 4.3, "lifetime_ps": 20, "percent_of_heat": 5.4}, {"branch": 3, "at": "q = (0, 1/9, 1/3)", "equivalent_wavevectors": 6, "frequency_cm-1": 55, "speed_km_per_s": 4.4, "lifetime_ps": 17, "percent_of_heat": 4.8}, {"branch": 1, "at": "q = (1/9, 0, 0)", "equivalent_wavevectors": 6, "frequency_cm-1": 19, "speed_km_per_s": 2.5, "lifetime_ps": 50, "percent_of_heat": 4.8}, {"branch": 2, "at": "q = (0, 1/9, 1/3)", "equivalent_wavevectors": 6, "frequency_cm-1": 32, "speed_km_per_s": 2.6, "lifetime_ps": 43, "percent_of_heat": 4.1}, {"branch": 2, "at": "q = (1/9, 0, 1/3)", "equivalent_wavevectors": 6, "frequency_cm-1": 30, "speed_km_per_s": 2.5, "lifetime_ps": 41, "percent_of_heat": 3.8}, {"branch": 2, "at": "q = (1/9, 0, 0)", "equivalent_wavevectors": 6, "frequency_cm-1": 22, "speed_km_per_s": 2.7, "lifetime_ps": 32, "percent_of_heat": 3.7}], "heat_capacity_weighted_anharmonic_linewidth_percent_of_frequency": 4.2, "cubic_forces_at_classical_thermal_displacements_percent_of_harmonic": 15, "four_phonon_percent_of_heat_carrying_phonons_scattering": 12, "tunnelling_percent_of_conductivity": 14}, "ground_state": {"method": "r²SCAN+U", "program": "dft", "energy_above_hull_meV_per_atom": 20, "magnetic_order": "ferrimagnetic"}, "notes_on_the_results": {"notes": ["The conductivity would be 12% higher without four-phonon scattering, and unchanged in the relaxation-time approximation.", "Our own correction for the longest sound waves, which phono3py's mesh samples poorly, gives 18% of the conductivity.", "The grains' walls are taken to scatter every phonon. The conductivity in grains includes 0.49 W/(m K) of tunnelling, which was calculated again with the walls' scattering added to the modes' widths. The values by axis within one grain include tunnelling.", "Tunnelling isn't calculated again for the mean values without four-phonon scattering and with one isotope of each element, but is held at 0.49 W/(m K).", "By the fitted force constants, the lowest optical mode at Γ is 83 cm⁻¹, moving the atoms mostly perpendicular to c, with 86% of its kinetic energy on Bi (50% on Bi2 and 37% on Bi1); and the lowest mode of the waves that double the cell, at q = (0, 1/2, 1), is 59 cm⁻¹, moving the atoms mostly perpendicular to c, with 96% of its kinetic energy on Bi (65% on Bi2 and 31% on Bi1). A mode can be low because its atoms are heavy, so these shares needn't show which atom is held most loosely.", "At 300 K its phonons are strongly damped. Heat then also shifts their frequencies, which is left out, and can change the value by a third or more.", "A separate calculation of its harmonic spectrum, by frozen waves, found no imaginary mode at its own wavevectors."]}, "run_times": {"this_property": ["Drawing of randomly displaced supercells: 2 s on 4 vCPUs (AMD EPYC).", "r²SCAN+U single point, 120 runs (spin-polarised): from 10 s (30 atoms, 18 k-points) to 40 s (50 atoms, 20 k-points) on 16 vCPUs, summing to 40 min.", "r²SCAN+U single point, 26 runs (30 atoms, 12 k-points, spin-polarised): 28 to 35 s each on 4 vCPUs (AMD EPYC), summing to 14 min.", "PBEsol+U single point, 2 runs (10 atoms, spin-polarised): 8 s (4×4×4 k-mesh) and 23 s (7×7×7 k-mesh) on 4 vCPUs (AMD EPYC).", "PBEsol+U relaxation (10 atoms, 4×4×4 k-mesh, spin-polarised, 7 steps): 20 s on 4 vCPUs (AMD EPYC).", "PBEsol+U single point with band energies (10 atoms, 7×7×7 k-mesh, bands at 92 k-points, spin-polarised): 11 s on 16 vCPUs (AMD EPYC).", "PBEsol+U single point with band energies (10 atoms, 7×7×7 k-mesh, bands at 51 k-points, spin-polarised): 29 s on 4 vCPUs (AMD EPYC).", "PBEsol+U DFPT permittivity and Born charges with their ground state (10 atoms, 6×6×6 k-mesh, further k-points of its own for the field's response, spin-polarised): 30 s on 16 vCPUs (AMD EPYC).", "phono3py and FourPhonon, phonon Boltzmann transport with three-phonon scattering and randomly sampled four-phonon processes, after a fit of force constants to given forces (10 atoms, 729 three-phonon q-points): 14 min on 16 vCPUs (AMD EPYC).", "Together these used 16 vCPU-hours."]}}